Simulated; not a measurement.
{"formula": "SrTm2S4", "space_group": "Pnma", "property": "refractive index and optical absorption", "method": {"name": "r²SCAN by independent particles, moved to HSE06's gap, without excitons, local fields, phonons or spin–orbit coupling", "program": "our DFT code"}, "notes": ["The 4f electrons of Tm are held in the core, so every transition from or to them is missing, and the real crystal can absorb light below these onsets.", "The onsets share the error of HSE06's gap. In our tests on six semiconductors with 4f electrons in the core, HSE06's gap was narrower than the measured one, mostly an edge of absorption, by 0.35 eV on average and by up to 0.6.", "The remaining notes are on the crystal's structure and ground state.", "Tm is calculated as trivalent, with its 4f electrons held in the core, so their moment and levels are left out. Its PAW file is pslibrary's, regenerated with an added f projector that was set by agreement with VASP.", "Tm's empty 4f level may really lie below the conduction band, and narrow the gap.", "The gap in r²SCAN is usually too narrow, unless a real 4f level lies inside it."], "structure": {"cell": {"a": 11.948, "b": 3.932, "c": 14.167}, "sites": [["Sr", "4c", 0.2409, 0.25, 0.163], ["Tm", "4c", 0.0639, 0.25, 0.3894], ["Tm", "4c", 0.082, 0.25, 0.9001], ["S", "4c", 0.0869, 0.25, 0.5769], ["S", "4c", 0.2944, 0.25, 0.8302], ["S", "4c", 0.373, 0.25, 0.5276], ["S", "4c", 0.4745, 0.25, 0.2841]], "relaxed_in": "r²SCAN", "starting_structure": "a calculated one from the Materials Project"}, "values": {"refractive_index_at_long_wavelengths": 2.33, "electronic_permittivity": 5.41, "refractive_index_at_589_nm": 2.44, "refractive_index_at_589_nm_by_polarisation": {"along a": 2.4, "along b": 2.46, "along c": 2.45}, "birefringence_at_long_wavelengths": 0.049, "birefringence_at_589_nm": 0.061, "abbe_number": null, "onset_of_direct_absorption_at_1_per_μm_eV": 3.56, "onset_above_band_gap_eV": 0.84, "onset_of_direct_absorption_at_10_per_μm_eV": 4.14, "direct_absorption_at_589_nm_per_μm": 0, "efficiency_of_an_ideal_solar_cell_0.5_μm_thick_by_direct_absorption_percent": 1.5}, "ground_state": {"method": "r²SCAN", "program": "our DFT code", "energy_above_hull_meV_per_atom": 0, "magnetic_order_without_4f_moments": "none"}, "notes_on_the_results": {"notes": ["Every transition is moved up by 0.51 eV, which makes the least direct gap 2.73 eV, as in HSE06. That is also its band gap.", "The transition across r²SCAN's least direct gap, at Γ, is forbidden or nearly so: its Kane energy 2|p|²/m is under 0.01 eV. The first transition at that point whose mean Kane energy is 1 eV or more lies 1.02 eV higher.", "Direct absorption that is under 1 per μm, but can still matter in a thick piece, begins at the least direct gap of 2.73 eV.", "Some polarisation reaches 1 per μm at 3.37 eV, and at 3.68 eV all of them do, a spread of 0.31 eV. By axis, it is first reached at 3.59 eV along a, 3.68 eV along b and 3.37 eV along c.", "Up to 10 eV, the mean ε₂, smoothed, has peaks of 7.9 at 5.0 eV and 7.8 at 7.5 eV.", "The mean index rises by 0.0912 from 656 to 486 nm, for an Abbe number of 15.8, which doesn't count, since the crystal absorbs at or near those wavelengths.", "Sunlight (AM1.5G) offers 3.7 mA/cm² above the band gap of 2.73 eV, of which a film 500 nm thick on a mirror, with no reflection at its front, absorbs 0.7. With only the radiative loss of a perfect absorber with that gap, a film's efficiency would be 1.5%."], "on_the_method": {"known_error": "We have no test with 4f electrons held in the core, and in our tests on 54 other crystals with direct gaps over 1.2 eV, it missed the refractive index measured below the gap by 3% on average."}}, "run_times": {"this_property": ["Our DFT code, HSE06 single point with band energies (28 atoms, 12 k-points, bands at 2 k-points): 2.6 min on 32 vCPUs (AMD EPYC).", "Our DFT code, r²SCAN single point with independent-particle optics (28 atoms, 24 k-points, 182 empty bands): 4.7 min on 16 vCPUs (AMD EPYC).", "Our DFT code, r²SCAN single point with independent-particle optics (28 atoms, 24 k-points, 1 k-point for the optics, 108 empty bands): 71 s on 4 vCPUs (AMD EPYC).", "Together these used 2.8 vCPU-hours."]}}